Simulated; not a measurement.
{"formula": "Co2MnTi3(PO4)6", "space_group": "P1", "property": "altermagnetism and spin splitting", "method": {"name": "r²SCAN+U (U = 2.3 eV on Co, 1.7 eV on Mn and 1.4 eV on Ti)", "program": "dft", "known_error": "Its classing of a given order agreed with a second analysis for all 137 antiferromagnets in our tests, so it is as sure as the calculated order and structure."}, "notes": ["The remaining notes are on the crystal's structure and ground state.", "In our tests on oxides, the gap in r²SCAN with a U missed measured ones by 0.5 eV on average, and was about as often too wide as too narrow.", "r²SCAN+U can choose the wrong magnetic order, or give one to a crystal that really has none.", "With a U, an order of the d orbitals can distort a crystal far more than it really does."], "caution": "The crystal's structure or ground state is in some doubt; see the notes after the results.", "values": {"is_altermagnet": false, "largest_spin_moment_within_a_sphere_μB": 4.13}, "structure": {"cell": {"a": 8.459, "b": 8.462, "c": 8.462, "alpha": 61.05, "beta": 61.16, "gamma": 61.14}, "sites": [["Co", "1a", 0, 0, 0], ["Co", "1a", 0.5, 0.4993, 0.4979], ["Mn", "1a", 0.1427, 0.1432, 0.1393], ["Ti", "1a", 0.3508, 0.3528, 0.3496], ["Ti", "1a", 0.644, 0.645, 0.6418], ["Ti", "1a", 0.8548, 0.8555, 0.8533], ["P", "1a", 0.0444, 0.4588, 0.7396], ["P", "1a", 0.2443, 0.9481, 0.5457], ["P", "1a", 0.4566, 0.743, 0.0416], ["P", "1a", 0.5473, 0.2454, 0.9457], ["P", "1a", 0.7419, 0.0455, 0.4547], ["P", "1a", 0.9463, 0.5468, 0.2429], ["O", "1a", 0.0008, 0.62, 0.8071], ["O", "1a", 0.0402, 0.2684, 0.8939], ["O", "1a", 0.0844, 0.9426, 0.7424], ["O", "1a", 0.1151, 0.4923, 0.3073], ["O", "1a", 0.1833, 0.9711, 0.3962], ["O", "1a", 0.2422, 0.4437, 0.581], ["O", "1a", 0.2667, 0.8985, 0.0364], ["O", "1a", 0.3087, 0.1167, 0.4918], ["O", "1a", 0.3983, 0.1855, 0.966], ["O", "1a", 0.4056, 0.7518, 0.5766], ["O", "1a", 0.4395, 0.5851, 0.2396], ["O", "1a", 0.492, 0.3094, 0.1148], ["O", "1a", 0.5244, 0.6553, 0.8889], ["O", "1a", 0.5796, 0.4068, 0.7499], ["O", "1a", 0.5841, 0.2437, 0.4387], ["O", "1a", 0.6183, 0.8099, 0.9985], ["O", "1a", 0.6537, 0.8932, 0.5215], ["O", "1a", 0.7433, 0.0846, 0.9421], ["O", "1a", 0.7506, 0.5777, 0.4047], ["O", "1a", 0.809, 0.001, 0.6166], ["O", "1a", 0.8918, 0.5276, 0.6509], ["O", "1a", 0.8964, 0.0419, 0.2642], ["O", "1a", 0.9414, 0.7434, 0.0828], ["O", "1a", 0.9675, 0.398, 0.1825]], "relaxed_in": "r²SCAN+U (U = 2.3 eV on Co, 1.7 eV on Mn and 1.4 eV on Ti)", "starting_structure": "a calculated one from the Materials Project"}, "ground_state": {"method": "r²SCAN+U", "program": "dft", "energy_above_hull_meV_per_atom": 29, "magnetic_order": "antiferromagnetic"}, "notes_on_the_results": {"notes": ["In the calculated order, spins are parallel out to 2.91 Å, and opposed in all of the Co2–Mn pairs at 4.98 Å and in all at 5.00 Å. An element's sites are numbered as they come in the structure. The real crystal's pattern can be another.", "It isn't an altermagnet, since a translation takes one spin's atoms to the other's, which makes the two spins' bands the same at every k-point. None of the orders that were searched is one.", "The remaining notes are on the crystal's structure and ground state.", "The crystal's structure is within 0.1 Å of space group R3.", "The crystal's relaxation began in space group R3 with 36 atoms in the primitive cell, and didn't keep that symmetry."]}}